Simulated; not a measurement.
{"formula": "K2BaRhO4", "space_group": "I-4m2", "property": "magnetic ground state among collinear orders", "method": {"name": "r²SCAN", "program": "dft", "known_error": "On insulators without a U in our tests, it told rightly whether a magnet has a net moment or is an antiferromagnet in 124 of 135, missed measured ordered moments by 0.4 μB on average, and gave an order to 9 of 22 that really have none. Its competing phases and elements may have used any of our builds. Put on one zero, their energies agreed within 0.13 meV per atom in nine of ten, but about one magnetic run in fifty ended in another state."}, "notes": ["The moments are spins alone, and a site's is that within a sphere whose radius is about 0.4 of its atom's shortest bond. That holds only a third to three quarters of a 4d or 5d ion's spin."], "caution": "Some of these results are doubtful; see the notes after them.", "structure": {"cell": {"a": 6.308, "c": 6.986}, "sites": [["K", "2a", 0, 0, 0], ["K", "2c", 0, 0.5, 0.25], ["Ba", "2b", 0, 0, 0.5], ["Rh", "2d", 0, 0.5, 0.75], ["O", "8h", 0.2871, 0.7871, 0.25]], "relaxed_in": "r²SCAN", "starting_structure": "a calculated one from the Alexandria database"}, "values": {"magnetic_order": "antiferromagnetic", "kind_of_order_is_decided_in_this_method": true, "net_moment_μB_per_formula_unit": 0.0, "site_moments_μB": {"Rh": [1.32, -1.32], "O": [0.28, -0.28]}, "list_of_orders": [{"order": "the ground state's order (spins opposed in all of the Rh–Rh pairs at 5.67 Å, none at 6.31 Å and none at 6.99 Å)", "energy_meV_per_magnetic_atom": -5.5}, {"order": "spins opposed in half of the Rh–Rh pairs at 5.67 Å, all at 6.31 Å and all at 6.99 Å", "energy_meV_per_magnetic_atom": -5.1}, {"order": "spins opposed in half of the Rh–Rh pairs at 5.67 Å, all at 6.31 Å and none at 6.99 Å", "energy_meV_per_magnetic_atom": -4.9}, {"order": "spins opposed in half of the Rh–Rh pairs at 5.67 Å, half at 6.31 Å and all at 6.99 Å", "energy_meV_per_magnetic_atom": -4.3}, {"order": "parallel spins", "energy_meV_per_magnetic_atom": 0}]}, "ground_state": {"method": "r²SCAN", "program": "dft", "energy_above_hull_meV_per_atom": 7}, "notes_on_the_results": {"notes": ["By their coarse meshes of k-points, the list's energies can be several meV off.", "Spins are opposed in all of the Rh–Rh pairs at 5.67 Å and in none at 6.31 Å. The spins form alternating (001) layers, 3.5 Å apart.", "This is the lowest state found from seven collinear starts. The list's distances and energies, per Rh, are from rougher runs with fewer k-points, on the structure relaxed from parallel spins. With the full k-points, and relaxed only where that promised a gain, this state lies 5.4 meV per Rh below parallel spins. Relaxing this order promised next to no gain, so its structure is the one to which the parallel start relaxed. The list leaves out further states, from −3.0 up.", "Without a U, the gap in r²SCAN of a compound with moments on an open d shell can be several times too narrow.", "The ground state leaves out spin–orbit coupling, which is strong on Rh, and can change or remove the moments, and with them the order and any gap."]}}